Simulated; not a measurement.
{"formula": "Cs2NaErCl6", "space_group": "Fm-3m", "property": "point defect", "of": {"defect": "interstitial Er"}, "method": {"name": "r²SCAN+rVV10 supercell at one k-point, searched from several starting structures in PBEsol, corrected for its size, and set against HSE06's band edges, with the 4f electrons of Er held in the core, as many as Er³⁺ has", "program": "VASP 6.6.1, with our DFT code for the band edges and the permittivity, and pydefect 0.10.1 for the correction", "known_error": "This sort of defect wasn't checked systematically, but donors' levels deeper than 0.1 eV were 0.4 eV from measured ones on average, and anion vacancies' 0.6 eV; any level at which the 4f shell of Er gains or loses an electron is missing, and so is any charge that needs one; formation energies were 0.5 eV off for Schottky and Frenkel pairs, nearly all in halides, and a like calculation of neutral oxygen vacancies was 0.8 eV off."}, "notes": ["Charges from +3 to −1 were calculated, in a supercell of 50 atoms whose images lie 10.6 Å apart. There, at one mean-value k-point, away from Γ, VASP relaxed 16 defect structures with PBEsol, and then, with r²SCAN+rVV10, the best at each charge that the defect held. A relaxation stops, often at its first step in the second functional, once it is predicted to gain under 4 meV more in the first or 8 meV in the second, and that gain is counted. One that runs out of steps may have up to 50 meV left. The size correction (after Kumagai and Oba) uses a static permittivity of 7.1.", "The remaining notes are on the crystal's structure and ground state.", "Er is calculated as trivalent, with its 4f electrons held in the core, so their moment and levels are left out. Its PAW file is pslibrary's, regenerated with an added f projector that was set by agreement with VASP.", "The gap in r²SCAN+rVV10 is usually too narrow, but the 4f levels that are left out, above all Pr's and Tb's, can really lie inside a wide gap, and make the real one narrower still."], "caution": "Some of these results are doubtful; see the notes after them.", "structure": {"cell": {"a": 10.59}, "sites": [["Cs", "8c", 0.25, 0.25, 0.25], ["Na", "4a", 0, 0, 0], ["Er", "4b", 0.5, 0.5, 0.5], ["Cl", "24e", 0.2555, 0, 0]], "relaxed_in": "r²SCAN+rVV10", "starting_structure": "a calculated one from the Materials Project"}, "values": {"host_band_gap_eV": 6.71, "stable_charges": [3, 2, 1, 0, -1], "transition_levels": [{"charges": "+3/+2", "above_valence_band_eV": 3.76, "below_conduction_band_eV": 2.96}, {"charges": "+2/+1", "above_valence_band_eV": 4.51, "below_conduction_band_eV": 2.21}, {"charges": "+1/0", "above_valence_band_eV": 5.41, "below_conduction_band_eV": 1.3}, {"charges": "0/-1", "above_valence_band_eV": 6.18, "below_conduction_band_eV": 0.54}], "formation_energy_with_fermi_level_at_valence_band_top_eV": {"+3": -9.6, "+2": -5.84, "+1": -1.34, "0": 4.08, "-1": 10.26}, "formation_energy_with_fermi_level_in_mid_gap_eV": 0.47, "growth_for_these_energies": {"favours_the_defect": "most", "chemical_potentials_from_elements_at_0_K_eV": {"Er": 0.0}, "in_equilibrium_with": ["elemental Er"]}, "opposite_growth": {"chemical_potentials_from_elements_at_0_K_eV": {"Er": -8.23}, "in_equilibrium_with": ["Cl₂ gas at 1000 K and 1 bar", "solid NaCl from the Materials Project", "solid CsCl from the Materials Project"], "adds_to_formation_energy_eV": 8.23}, "unpaired_electrons_outside_4f_shells": {"+3": 0, "+2": 1, "+1": 2, "0": null, "-1": 2}, "capture_of_a_carrier": {"charge_before": 2, "captures": "hole", "zero_phonon_line_eV": 3.76, "relaxation_energy_eV": 1.05, "mean_phonon_energy_meV": 24, "huang_rhys_factor": 43.1, "classical_barrier_to_nonradiative_capture_eV": 1.75, "emission_peak_if_radiative_eV": 2.71, "emission_width_at_300_K_eV": 0.57}}, "ground_state": {"method": "r²SCAN+rVV10", "program": "our DFT code", "energy_above_hull_meV_per_atom": 0, "magnetic_order_without_4f_moments": "none"}, "notes_on_the_results": {"notes": ["Aligned by the mean electrostatic potential, HSE06's valence-band top lies 0.56 eV below r²SCAN+rVV10's, and its conduction-band bottom 0.31 eV above r²SCAN+rVV10's, whose gap is 5.85 eV with the supercell's settings. The 4f electrons of Er are held in the core, so any band edge, level or trapping that they would bring is left out. Unless it is said below, a deep level stays put while those edges move, so its depth changes by that edge's shift.", "At a charge of +3, it has 6 Cl at 2.53 to 2.72 Å, and one Cs atom has moved 1.3 Å away from it. At a charge of +2, with one unpaired electron and 95% of the atoms' spin on two Er, it has 6 Cl at 2.58 to 2.90 Å, and one Cs atom has moved 1.2 Å away from it. At a charge of +1, with two unpaired electrons and 71% of the atoms' spin on one Er, it has 4 Cl at 2.67 Å, and 2 Cs atoms have moved 0.9 Å away from it. At a charge of 0, with one unpaired electron and 78% of the atoms' spin on one Er, it has 4 Cl at 2.73 Å, and 2 Cs atoms have moved 0.9 Å away from it. At a charge of −1, with two unpaired electrons and 67% of the atoms' spin on one Er, it has 4 Cl at 2.80 Å and 2 Er at 3.29 Å, and 2 Cs atoms have moved 0.8 Å away from it.", "At a charge of +2 the defect can capture a hole from the valence-band top, which frees 3.76 eV. The atoms then move, by 5.2 amu^½ Å in mass-weighted distance, and give 1.05 eV to phonons, so the emission peaks at 2.71 eV. Of that relaxation, 0.38 eV is the correction for the cell's size, mostly for the ions' polarisation beyond it. The motion and its forces are only those within the cell. By the forces that set off that motion, the phonons' mean energy is 24 meV, and so the Huang–Rhys factor is 43. That makes the band 0.38 eV wide at half its height in the cold, and 0.57 eV at 300 K. The two states' parabolas cross 1.7 eV up, which is the classical barrier to capture without light. Any error in HSE06's gap passes into these energies. Stiff modes rule the phonons' mean energy, so the Huang–Rhys factor is a lower bound. This isn't the light of a transition within Er's own d or f shells, which wasn't calculated. The hole is taken from its band's edge, though by this method it first traps itself in this crystal, by 0.93 eV, which would lower the zero-phonon line by as much. In our tests in GaN, this method's emission peaks were 0.15 to 0.9 eV too low.", "At a charge of +3 and +1 at least one starting structure didn't settle, or rearranged the whole cell, and is left out. The spin isn't settled, since with three unpaired electrons the charge of 0 lies only about 0.07 eV higher than with one.", "Cl₂ is taken as no richer than at 1000 K and 1 bar, and all else is at 0 K. With the Fermi level less than 3.20 eV above the valence-band top its energy is below zero, so it would form until it had pushed the Fermi level back.", "The size correction reaches 2.4 eV, so the energy at a charge of +3 is less sure. By this method, the last electron at a charge of −1 is bound hardly more deeply, if at all, than one that traps itself in the perfect crystal, which gains 0.45 eV with its self-interaction avoided. So it may belong or pass to the host, and that charge may not be stable. Each charge's spin was chosen at a k-point that splits degenerate levels, and in PBEsol unless another came close there, so a higher one may be the true one. Only its likeliest places were calculated, so a lower one may have been missed. Only the nearest neighbours are listed, so longer bonds may be left out. HSE06 often makes so wide a gap too narrow, by a few tenths of an eV or, in the widest, by over 2 eV, so levels may lie further from one edge or both than is given, and one just inside the true gap may be missed. The edges' error also passes into the formation energies of charged states, and of those with a shallow or localised carrier."]}, "run_times": {"this_property": ["Our DFT code, r²SCAN single point, 2 runs (10 atoms): 7 s (3×3×3 k-mesh) and 7 s (5×5×5 k-mesh) on 4 vCPUs (AMD EPYC).", "Our DFT code, r²SCAN single point with band energies, 3 runs (10 atoms): from 7 s (3×3×3 k-mesh, bands at 2 k-points) to 10 s (3×3×3 k-mesh, bands at 20 k-points) on 4 vCPUs (AMD EPYC), summing to 26 s.", "Our DFT code, HSE06 single point (10 atoms, 16 k-points): 16 s on 16 vCPUs (AMD EPYC).", "Our DFT code, r²SCAN DFPT Γ-point phonons, permittivity and Born charges with their ground state (10 atoms, 3×3×3 k-mesh, 4×4×4 k-mesh for the field's response in a reduced basis, 10×10×10 k-mesh for the sum of the electric susceptibility): 4.0 min on 4 vCPUs (AMD EPYC).", "pydefect, finite-size charge corrections, 19 runs: 2 to 4 s each on 4 vCPUs, summing to 46 s.", "Its runs, timed or not, include those on the perfect crystal, and any on an element, but not those behind its hull of competing phases."]}}